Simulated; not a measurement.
{"kind": "the pinning of a ferroelectric domain wall by a point defect", "material": "AlN", "phase": "wurtzite (P6₃mc), whose non-polar parent has flat hexagonal layers. That phase is assumed, and needn't be the stable one, nor switch in practice", "condition": "a bulk crystal strained across its polar axis, by −2% in both directions, with c relaxed, as in a film", "wall": "180° wall on (10-10), the zigzag inversion boundary IDB*", "defect": "Y in place of Al, neutral", "site": "at (0.333, 0.667, 0) of the non-polar parent's cell", "method": "Plane-wave PAW DFT at 0 K, with no applied field and no zero-point energy, in our DFT code, whose builds are named with the runs below. The main method is r²SCAN+rVV10, on whose forces the structures were relaxed. The periodic cell has 216 sites and two walls, and is 24 Å long. Its vectors are held at the clean cell's, midway through a step. The defect repeats every 9.1 Å along the wall, one to 92 Å², and every energy is for that area. One wall was put at 4 places, 2.6 Å apart. At each, the defect began on its own site, wherever the switching had carried that, and its diffusion wasn't searched. Deep in a domain the defect lies 7.0 Å or more from either wall. Each time DFT relaxed it, the learned potential PET-MAD then relaxed 11 shaken copies, and DFT tried the lowest other forms that it found, and those from the wall's other places, if any. A wall's stated distance leaves out any slide or lean of under a fifth of a step. At its lowest place, the host's moves and any empty site count from a clean cell whose wall lies only about there, which can shift them by 0.1 Å or more. A climbing elastic band joins each place to the next. It began on the clean wall's path, and on another too where PET-MAD found a lower one from other orders of the moving rows. The wall was held flat, so that all the rows of atoms in one plane reverse together, and PET-MAD proposed the band's steps. A wall that moves row by row meets lower barriers. The values in r²SCAN, PBEsol, LDA and HSE06 are single points on the main method's structures, stretched to each one's own lattice, which tend to agree better than separate relaxations would. Our DFT code's energies are on a shifted 2×2×1 k-mesh, at a cutoff of 540 eV (510 in HSE06). Its search for lower electronic states was on for each of those points, which were closed shells, without spin.", "numerical_checks": "For 55 cases in AlN, GaN and ZnO, a cell of 1.5 or 2 times the area, with longer columns, changed 54 bindings by 0.012 eV on average (7% of their mean size, and 0.15 eV at most, though some under 0.04 eV rose by half or more), and one by 0.22 eV, or 46% (GaN's N vacancy with a charge of +3, which took another form in the wider cell). But the barrier through the defect, less the clean wall's, fell in 46 of the 47 that have one, on average by about 100% of its mean size, and in nine enough to change its sign. For three defects in PbTiO₃, at 2.25 times the area, those two changes were 27% and 87%. For six at HfO₂'s Pbca wall, at twice the area, they were 7% and 104%, and for a charged vacancy the second changed sign. At another of HfO₂'s (010) walls three bindings fell by 8 to 38%, most for a charged vacancy that had held the wall partway through a step. So barriers, and such bindings, hold only for the cell that is named. Other walls of fluorites, and the niobates, hadn't been compared so. In 16 cases VASP's bindings on the same structures differed by 4% on average. Three times as many shaken copies changed none of 15 defects in AlN, HfO₂ and PbTiO₃ by over 1 meV, but shakes can miss a lower form altogether. Only fluorites can have had such starts, and the method says if they did. ", "series": ["The 180° wall on (10-10), the zigzag inversion boundary IDB*, in AlN, a bulk crystal strained across its polar axis, by −2% in both directions, with c relaxed, as in a film, with a defect at (0.333, 0.667, 0) of the non-polar parent's cell, in a supercell of 216 sites, changing the defect", "The 180° wall on (10-10), the zigzag inversion boundary IDB*, in AlN, with Y in place of Al, neutral, at (0.333, 0.667, 0) of the non-polar parent's cell, changing the biaxial strain"], "lab_check": "No measured barrier or binding energy was found, nor any directly measured wall energy, so those are unchecked. The main method met five of six marks on walls' structure and gap, which were set beforehand. At GaN's (10-10) wall one domain's Ga layers lie 7.5 pm along c from the other's N layers, against a measured 8 ± 1 (7% less), and the wall expands by 4.7 pm, against 0 ± 4, which is the miss (1.7% of the planes' spacing; Labat et al., doi:10.1021/acsnano.5b03857). That plane is lower than (11-20), as is seen. The gap there is unchanged within 0.4%, where luminescence suggests a fall of 0.55% (arXiv:1607.04036). That met its mark only barely, so small changes of a gap shouldn't be trusted. In GaN with 31% Sc, the steps between facing columns are 2% larger for the metals, and 15% smaller for N, than those imaged in a film that its authors modelled at that share (arXiv:2312.08645).", "frame": "The wall lies in the xy plane, with the domain A above it and B below, and a step moves it upwards, so that B grows. From the non-polar parent, A's cations are shifted against its anions towards +x, and B's towards −x, and at a 90° wall both towards +z as well. A row is a line of atoms along x.", "meanings": "The binding energy is how far the lowest of the wall's places lies below the defect deep in the domain that it prefers. It's about zero or negative for a defect that repels the wall. The highest climb is the largest rise from any place to a later one as the wall passes, where steps beyond those calculated are taken to have the clean barrier.", "binding_energy_eV": {"r²SCAN+rVV10": 0.049, "r²SCAN": 0.05, "PBEsol": 0.038, "LDA": 0.041, "HSE06": 0.043}, "energy_deep_in_B_less_that_deep_in_A_eV": {"r²SCAN+rVV10": 0.0, "r²SCAN": 0.0, "PBEsol": 0.0, "LDA": 0.0, "HSE06": 0.0}, "clean_wall's_barrier_eV": {"r²SCAN+rVV10": 3.814, "r²SCAN": 3.798, "PBEsol": 3.561, "LDA": 3.702, "HSE06": 3.769}, "barrier_of_the_step_through_the_defect_upwards_and_downwards_eV": {"r²SCAN+rVV10": [4.142, 4.099], "r²SCAN": [4.129, 4.095], "PBEsol": [3.835, 3.789], "LDA": [3.98, 3.93], "HSE06": [4.095, 4.048]}, "highest_climb_to_pass_the_defect_upwards_and_downwards_eV": {"r²SCAN+rVV10": [4.274, 4.226], "r²SCAN": [4.269, 4.219], "PBEsol": [3.928, 3.89], "LDA": [4.079, 4.038], "HSE06": [4.204, 4.16]}, "agreement": "The methods agree on the sign of the defect's binding energy to the wall, and span 24% of the largest value. The methods agree on the sign of the barrier of the step through the defect, as the mean of its two directions, less the clean wall's, and span 20% of the largest value. The methods agree on the sign of the highest climb to pass the defect, in the harder direction, less the clean wall's barrier, and span 22% of the largest value.", "as_the_wall_passes": {"states": ["defect deep in A", "wall 3.5 Å below the defect", "top of band 1", "wall 0.9 Å below the defect", "top of band 2", "wall 1.8 Å above the defect", "top of band 3", "wall 4.4 Å above the defect", "defect deep in B"], "energies_eV": {"r²SCAN+rVV10": [0.0, -0.049, 3.88, 0.083, 4.226, 0.126, 3.841, 0.005, 0.0], "r²SCAN": [0.0, -0.05, 3.862, 0.09, 4.219, 0.124, 3.824, 0.006, 0.0], "PBEsol": [0.0, -0.038, 3.6, 0.055, 3.89, 0.101, 3.592, 0.005, 0.0], "LDA": [0.0, -0.041, 3.741, 0.059, 4.038, 0.108, 3.733, 0.005, 0.0], "HSE06": [0.0, -0.043, 3.814, 0.065, 4.16, 0.112, 3.798, 0.006, 0.0]}}, "in_r²SCAN+rVV10": {"clean_wall_energy_mJ_per_m2": 281, "single_domain": {"lattice_Å": {"a": 3.042, "c": 5.026}, "tensile_stress_GPa": {"a": -10.6, "c": 0.0}, "change_of_polarisation_as_the_wall_passes_by_Berry_phases_µC_per_cm2": 289.3}, "deep_in_A": {"Y in place of Al": {"distances_to_the_nearest_counter_ions_Å": [2.13, 2.13, 2.14, 2.18, 3.08], "Bader_charge": 1.94}, "furthest_move_of_a_host_atom": "N, by 0.30 Å"}, "deep_in_B": {"Y in place of Al": {"distances_to_the_nearest_counter_ions_Å": [2.13, 2.13, 2.14, 2.18, 3.08], "Bader_charge": 1.94}, "furthest_move_of_a_host_atom": "N, by 0.30 Å"}, "at_the_lowest_of_the_wall's_places": {"Y in place of Al": {"distances_to_the_nearest_counter_ions_Å": [2.13, 2.13, 2.15, 2.18, 3.07], "Bader_charge": 1.94}, "furthest_move_of_a_host_atom": "N, by 0.33 Å"}}, "from_the_last_filled_level_to_the_first_empty_one_on_the_k-mesh_deep_in_A_deep_in_B_and_at_the_lowest_place_eV": {"r²SCAN+rVV10": [5.52, 5.51, 5.5], "HSE06": [6.32, 6.31, 6.29], "with_the_walls_and_no_defect": {"r²SCAN+rVV10": 5.82, "HSE06": 6.58}}, "structure_in_r²SCAN+rVV10": {"about": "The atoms within 3.9 Å of the defect at the lowest of the wall's places, in Å from it.", "atoms": ["Y 0.000 0.000 0.000", "N -0.716 -1.709 1.049", "N -0.716 1.709 1.049", "N -0.747 0.000 -2.021", "N 2.179 0.000 0.039", "Al -0.031 1.544 -2.653", "Al -0.031 -1.544 -2.653", "N -3.074 0.000 0.033", "Al -0.001 3.078 0.066", "Al -0.001 -3.078 0.066", "Al -2.569 0.000 -1.793", "Al 2.596 0.000 -1.759", "Al -2.563 -1.561 0.950", "Al -2.563 1.561 0.950", "Al -0.005 1.562 2.734", "Al -0.006 -1.562 2.734", "Al 2.597 1.541 0.936", "Al 2.597 -1.541 0.936", "N 1.891 1.511 -2.569", "N 1.891 -1.511 -2.569", "N -0.625 3.030 -1.712", "N -0.625 -3.030 -1.712", "N 1.892 3.030 0.047", "N 1.892 -3.030 0.047", "N 1.894 -1.524 2.674", "N 1.894 1.524 2.674", "N -0.611 0.000 3.565"]}, "run_times": ["r²SCAN+rVV10 relaxation of the unit cell in our DFT code, with starts or steps proposed by the learned potential PET-MAD, and its Berry phases, 2 runs (4 atoms): 26 to 32 s each on 8 vCPUs (AMD EPYC).", "r²SCAN+rVV10 relaxations and elastic bands of a clean wall in our DFT code, with starts or steps proposed by the learned potential PET-MAD (36 atoms): 352 s on 8 vCPUs (AMD EPYC).", "r²SCAN+rVV10 single points in our DFT code, with a search for lower electronic states (36 atoms): 25 s on 8 vCPUs (AMD EPYC).", "r²SCAN+rVV10 relaxations and elastic bands of the clean wall in the defect's cell, in our DFT code, with starts or steps proposed by the learned potential PET-MAD (216 atoms): 1,679 s on 16 vCPUs (AMD EPYC).", "r²SCAN+rVV10 relaxations of the defect with the wall at one place, in our DFT code, with starts or steps proposed by the learned potential PET-MAD, 6 runs (216 atoms): 158 to 442 s each on 16 vCPUs (AMD EPYC, Intel Xeon).", "r²SCAN+rVV10 relaxations in our DFT code, where the defect's forms at the wall's places differed, from each other's: 7 s on 16 vCPUs (AMD EPYC).", "r²SCAN+rVV10 elastic bands of one step of the wall, in our DFT code, with starts or steps proposed by the learned potential PET-MAD, 3 runs (216 atoms): 1,436 to 1,784 s each on 16 vCPUs (AMD EPYC).", "r²SCAN+rVV10 single points in our DFT code, with a search for lower electronic states, 2 runs (216 atoms): 135 to 1,193 s each on 16 vCPUs (AMD EPYC, Intel Xeon).", "r²SCAN relaxation of the unit cell in our DFT code, with starts or steps proposed by the learned potential PET-MAD, and its Berry phases, 2 runs (4 atoms): 22 to 27 s each on 8 vCPUs (AMD EPYC).", "r²SCAN single points in our DFT code, with a search for lower electronic states, 2 runs (216 atoms): 126 to 785 s each on 16 vCPUs (AMD EPYC, Intel Xeon).", "PBEsol relaxation of the unit cell in our DFT code, with starts or steps proposed by the learned potential PET-MAD, and its Berry phases, 2 runs (4 atoms): 20 to 27 s each on 8 vCPUs (AMD EPYC).", "PBEsol single points in our DFT code, with a search for lower electronic states, 2 runs (216 atoms): 75 to 428 s each on 16 vCPUs (AMD EPYC, Intel Xeon).", "LDA relaxation of the unit cell in our DFT code, with starts or steps proposed by the learned potential PET-MAD, and its Berry phases, 2 runs (4 atoms): 17 to 25 s each on 8 vCPUs (AMD EPYC).", "LDA single points in our DFT code, with a search for lower electronic states, 2 runs (216 atoms): 83 to 109 s each on 16 vCPUs (AMD EPYC).", "HSE06 relaxation of the unit cell in our DFT code, with starts or steps proposed by the learned potential PET-MAD, 2 runs (4 atoms): 19 to 24 s each on 8 vCPUs (AMD EPYC).", "HSE06 single points in our DFT code, with a search for lower electronic states (216 atoms): 1,929 s on 16 vCPUs (AMD EPYC).", "HSE06 single points in our DFT code, with a search for lower electronic states (216 atoms): 102 s on one H100."]}